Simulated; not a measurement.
{"film": "amorphous In–Ga oxide (In:Ga = 3:1)", "defect": "an oxygen vacancy", "method": "Plane-wave PAW DFT in VASP 6.6.1, with the potentials In_d, Ga_d_GW, Zn, O and H, at 450 eV, in a periodic amorphous cell of about 72 metal atoms, made self-consistent at the one k-point (¼, ¼, ¼). Each run begins with a rough one in PBEsol, which in a charged cell gives a BRMIX warning, as it starts from neutral atoms. Every run is a single point at a structure that r²SCAN relaxed in our DFT code, in a cell that a learned potential had quenched. A defect's structure is a minimum from a search about one site. It needn't be the lowest there, nor its charge the stable one. The cell has one defect for about 100 O, and a uniform background cancels any charge. Its O are matched to the perfect film's by the least movement, which also names any vacant site, and a distance from the defect is from the nearest of that site and its H. r²SCAN and LAK are meta-GGAs, and HSE06 is a screened hybrid. A quadrupole coupling, as NMR sees it, is C_Q = eQV_zz/h, where V_zz is the largest principal value in size of the electric field gradient at the nucleus, with the atoms at rest and no spin. η is that tensor's asymmetry, from 0 to 1, and near 1 the sign of C_Q means little. Q is 2.85783 for ²H, −25.58 for ¹⁷O, 772 for ¹¹⁵In, 107 for ⁷¹Ga and 122 for ⁶⁷Zn, in mb (Pyykkö, Mol. Phys. 116, 1328, 2018), the last good to 8%. The cores are frozen, so their polarisation is left out. The atoms described are any H, any hydroxyl's O, the nearest metal to any H on metal and, where electrons are trapped, the nearby metal or pair of metals whose spheres gain most s electrons in r²SCAN. Beside an H, those must also match the metals that hold the electrons in our DFT code. If that leaves no O or no metal, the most changed one is added, which is that within 4 Å whose 1s level the defect moves most, up or down. In, Ga and Zn count as bonded to O within 2.65, 2.35 and 2.5 Å, and to H within 2.45, 2.2 and 2.25, and H to O within 1.3.", "film's_making": "The film is modelled by 8 cubic, periodic and stoichiometric cells of 180 atoms, with no surface and no hydrogen of their own. A learned potential cooled each from a melt, at 10 K/ps from 1,900 to 700 K, at no pressure. r²SCAN relaxed the cells to zero pressure, though a cube keeps a shear stress of about 1 GPa, and aged them: it put a vacancy (neutral, and +2) or a proton at each O, or a hydride beside each metal atom, relaxed, undid that and relaxed again, and kept any form that was over 0.04 eV lower with no O–O or metal–metal bond. A wider search can still find lower ones. A sputtered or ALD film isn't made so, and its structure may differ.", "known_errors": "Against PySCF's r²SCAN with all electrons in 11 small molecules, the gradients at In, Ga and Zn were on average 10 to 12% too small with the usual potentials, and 2 to 4% with semicore ones, which free the next s and p shells. With either they were about 4% too small at O, and 3% too large at H. In four cells of amorphous InGaZnO₄, semicore potentials raised In's by 10%, Ga's by 9% and Zn's by 4%. No value here is corrected for that. In five defects' cells with the usual potentials, a cutoff of 600 eV or four k-points moved an element's in r²SCAN by under 1% on average. No larger cell was tried, and no second code has repeated a film.", "lab_check": "Against seven measured couplings of Zn, Ga and O in crystalline oxides and hydroxides, r²SCAN's median miss was 20%, which misses our bar of 15%, LAK's 20% and HSE06's 18%. r²SCAN's were 20 to 26% too small at three Ga, 43% at the one Zn, and up to 17% too large at three O. With semicore potentials, which we tried afterwards, its median miss was 18%. We found none at In or H, or in a film.", "series": "Quadrupole couplings: oxygen vacancies in amorphous In–Ga oxide (In:Ga = 3:1)", "cell": {"name": "cell 7, site 156", "atoms_with_no_defect": "In54 Ga18 O108", "side_Å": 13.26, "film's_density_g/cm³": 6.51}, "charge": "0", "metals_about_the_vacant_site_in_the_perfect_film": "In4", "atoms_within_4_Å_of_the_defect_or_described_below,_by_their_numbers_in_this_cell,_xyz_in_Å": "the vacant site: 0.00 0.00 0.00; In 20: -0.03 -0.08 -1.74; In 49: 1.73 -1.20 0.74; In 14: 1.34 1.99 0.07; O 133: 0.22 -2.61 0.21; O 154: -0.86 1.86 1.73; O 126: -2.05 -0.85 -1.54; O 165: 0.95 -0.48 2.49; In 19: -2.30 -1.50 0.44; O 86: 1.63 1.28 -2.09; O 116: 3.03 0.58 0.38; O 110: 2.48 -1.60 -1.27; In 50: -0.98 0.23 3.10; O 160: -0.35 3.18 -0.66; O 131: 0.21 -1.84 -2.91; O 163: -2.23 -1.30 2.43; O 138: -2.66 2.13 -1.33; O 132: -0.76 1.32 -3.35; In 21: -2.51 2.68 0.63; O 114: 1.86 2.56 2.10; In 4: 3.41 0.33 -1.70; In 1: 1.20 -3.32 -1.65", "about_this_form": ["In r²SCAN this form's highest filled level lies over the conduction edge or within 0.3 eV of it, so in a larger cell the band may take its electrons."], "nuclei": [{"nucleus": "¹⁷O of atom 126", "is": "the most changed O within 4 Å", "neighbours_(and_how_many_O_each_metal_has)": "In at 2.10 Å (4 O), In at 2.17 Å (4 O), In at 2.18 Å (6 O), In at 2.25 Å (7 O)", "from_the_defect_Å": 2.7, "in_the_perfect_film": "In at 2.13 Å (6 O), In at 2.14 Å (5 O), In at 2.19 Å (6 O), In at 2.20 Å (7 O)", "moved_from_there_Å": 0.18, "in_the_perfect_film_in_r²SCAN": {"C_Q_MHz": 1.16, "η": 0.92}, "C_Q_MHz": {"r²SCAN": 1.17, "LAK": 1.16, "HSE06": 1.28}, "η": {"r²SCAN": 0.6, "LAK": 0.6, "HSE06": 0.51}}, {"nucleus": "¹¹⁵In of atom 20", "is": "a metal with a share of the trapped electrons", "neighbours": "O at 2.13, 2.17, 2.18 and 2.25 Å; nearest metal In at 3.07 Å", "from_the_defect_Å": 1.74, "in_the_perfect_film": "O at 2.06, 2.08, 2.11, 2.14 and 2.16 Å; nearest metal In at 3.24 Å", "moved_from_there_Å": 0.34, "s_electrons_gained_in_r²SCAN": 0.11, "in_the_perfect_film_in_r²SCAN": {"C_Q_MHz": 180, "η": 0.69}, "C_Q_MHz": {"r²SCAN": 190, "LAK": 199, "HSE06": 204}, "η": {"r²SCAN": 0.93, "LAK": 0.85, "HSE06": 0.87}}, {"nucleus": "¹¹⁵In of atom 14", "is": "a metal with a share of the trapped electrons", "neighbours": "O at 2.12, 2.18, 2.19, 2.22 and 2.29 Å; nearest metal In at 3.07 Å", "from_the_defect_Å": 2.4, "in_the_perfect_film": "O at 2.18, 2.19, 2.20, 2.23, 2.25, 2.35 and 2.58 Å; nearest metal In at 3.08 Å", "moved_from_there_Å": 0.23, "s_electrons_gained_in_r²SCAN": 0.05, "in_the_perfect_film_in_r²SCAN": {"C_Q_MHz": 122, "η": 0.29}, "C_Q_MHz": {"r²SCAN": 95, "LAK": 97, "HSE06": 102}, "η": {"r²SCAN": 0.53, "LAK": 0.4, "HSE06": 0.43}}], "other_atoms_within_4_Å": {"columns": "the atom (and its neighbours), its distance from the defect in Å, C_Q in MHz in the perfect film in r²SCAN, the same here in r²SCAN, LAK and HSE06, and η here in r²SCAN", "rows": ["In 49 (5 O, was 6 O) 2.23 142 182 177 189 0.66", "O 133 (In3, was In4) 2.63 -1.64 -2.15 -1.94 -2.29 0.52", "O 154 (In3, was In4) 2.68 3.48 3.01 2.86 3.34 0.64", "O 165 (In3) 2.71 4.38 4.83 4.43 5.15 0.10", "In 19 (4 O, was 6 O) 2.78 -345 -368 -364 -392 0.55", "O 86 (In4) 2.94 1.96 2.19 1.96 2.25 0.19", "O 116 (In4) 3.11 3.58 3.72 3.50 3.81 0.77", "O 110 (In4) 3.21 2.60 2.67 2.45 2.78 0.59", "In 50 (5 O) 3.26 186 165 161 172 0.42", "O 160 (In3Ga) 3.27 -3.21 -3.60 -3.50 -3.71 0.20", "O 131 (In4) 3.46 2.42 2.21 2.10 2.30 0.64", "O 163 (In3) 3.55 6.30 6.58 6.15 6.82 0.37", "O 138 (In2Ga) 3.65 5.16 5.36 4.99 5.64 0.13", "O 132 (In2Ga2) 3.68 -2.32 -2.44 -2.36 -2.51 0.16", "In 21 (6 O) 3.72 -206 -210 -208 -221 0.54", "O 114 (In4) 3.80 2.75 -2.67 -2.53 -2.81 0.69", "In 4 (5 O) 3.82 355 366 360 382 0.15", "In 1 (6 O) 3.90 -196 -186 -185 -196 0.53"]}, "run_times": ["r²SCAN ground state, with core levels and field gradients, in VASP, 2 runs (179 to 180 atoms): 576 to 654 s each on 16 vCPUs (Intel Xeon).", "LAK ground state, with core levels and field gradients, in VASP (179 atoms): 1,041 s on 16 vCPUs (Intel Xeon).", "HSE06 ground state, with core levels and field gradients, in VASP (179 atoms): 3,061 s on 16 vCPUs (Intel Xeon)."]}